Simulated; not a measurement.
{"formula": "K4Ac3PuO8", "space_group": "R-3m", "property": "relaxed structure and formation energy", "method": {"name": "r²SCAN+U (U = 1 eV on Pu)", "program": "dft", "known_error": "On 18 oxides and halides of Np and Pu in our tests, each left out of the fit of its elements' energies, it missed measured formation enthalpies by 0.04 eV per atom on average, but, partly against estimated enthalpies, it put some halides 0.05 to 0.27 too low."}, "notes": ["A learned potential took the relaxation's first steps, and DFT finished it. No distortion of lower symmetry was looked for, except any that an order of spins or orbitals brings, so the crystal may be unstable against one.", "The values with spin–orbit coupling rest on a further run, with no atom moved and the spins started along c. All the others leave it out.", "The hull is built from a list of measured and predicted phases of these elements, in the same method. Most of those were relaxed by a learned potential and then loosely by DFT, which in a few left the potential's cell as it was.", "The energies of the metals with a U, and of O₂, F₂ and Cl₂, each have a shift that is fitted to measured formation enthalpies.", "The density takes Pu's mass number as 244.", "A label such as K1 counts that element's sites, in the structure's order.", "The formation energy is relative to bcc K, fcc Ac, Pu's fitted energy and O₂'s fitted energy.", "Our list of phases has no other structure of this formula, so none was compared.", "The moments on plutonium are the spins alone, without the orbital moment, which opposes the spin and is usually as large or larger. The real moments on plutonium, and their order, may be quite different, or they may vanish. With five 5f electrons plutonium's real moment is about 1 μB at most, and with six it is zero, so a larger spin here doesn't mean a larger real moment.", "Actinium and plutonium have no stable isotopes, so this crystal is radioactive.", "The formation energy isn't corrected for spin–orbit coupling.", "In our tests on NpO₂ and PuO₂, the gap in r²SCAN+U was 0.9 to 1.4 eV too narrow (against the measured gaps in McCleskey et al., J. Appl. Phys. 113, 013515, 2013).", "With spin–orbit coupling a gap in r²SCAN+U is usually too narrow, so it needn't be nearer the real one than the gap without.", "r²SCAN+U can choose the wrong magnetic order, or give one to a crystal that really has none."], "caution": "Some of these results are doubtful; see the notes after them.", "values": {"formation_energy_eV_per_atom": -2.823, "energy_above_hull_meV_per_atom": 15, "band_gap_eV": 1.56, "density_g_per_cm3": 6.44, "volume_Å3_per_atom": 19.48, "magnetic_order": "ferromagnetic", "kind_of_order_is_decided_in_this_method": false, "net_moment_μB_per_formula_unit": 5.0, "band_gap_with_spin_orbit_eV": 1.3, "dimensions_of_bonding": 3, "is_polar": false, "nearest_neighbours_Å": {"Pu–O": 2.44, "Ac–O": 2.52, "K–O": 2.88}, "neighbours": {"K1": "6 O at 2.96 Å [KO₆ octahedron, angles 83 to 97°]", "K2": "6 O (4 at 2.88 and 2 at 2.89 Å) [KO₆ octahedron, angles 79 to 101°]", "Ac": "6 O (2 at 2.52 and 4 at 2.54 Å) [AcO₆ octahedron, angles 79 to 101°]", "Pu": "6 O at 2.44 Å [PuO₆ octahedron, angles 83 to 97°]", "O1": "3 Ac at 2.52 Å and 3 K at 2.89 Å", "O2": "1 Pu at 2.44 Å, 2 Ac at 2.54 Å and 3 K (2 at 2.88 and 1 at 2.96 Å)"}, "shortest_distances_of_other_pairs_Å": {"K–K": 3.79, "Ac–Ac": 3.79, "Ac–Pu": 3.79, "K–Ac": 3.82, "K–Pu": 3.82}, "lowest_mixture_of_other_formulas": [{"formula": "K2PuO3", "space_group": "C2/c", "share_of_atoms": 0.375, "formation_energy_eV_per_atom": -2.594, "structure_is_by_analogy": true}, {"formula": "Ac2O3", "space_group": "P-3m1", "share_of_atoms": 0.312, "formation_energy_eV_per_atom": -3.688, "structure_is_from": "the Materials Project"}, {"formula": "KAcO2", "space_group": "R-3m", "share_of_atoms": 0.25, "formation_energy_eV_per_atom": -2.849, "structure_is_by_analogy": true}, {"formula": "K", "share_of_atoms": 0.062}], "energy_above_that_mixture_meV_per_atom": 15}, "structure": {"cell": {"a": 7.588, "c": 18.751}, "sites": [["K", "3a", 0, 0, 0], ["K", "9e", 0.5, 0, 0], ["Ac", "9d", 0.5, 0, 0.5], ["Pu", "3b", 0, 0, 0.5], ["O", "6c", 0, 0, 0.233], ["O", "18h", 0.1607, 0.8393, 0.5649]], "relaxed_in": "r²SCAN+U (U = 1 eV on Pu)", "before_relaxation": {"source": "a calculated one from the Alexandria database", "space_group": "R-3m", "cell": {"a": 7.602, "c": 19.025}, "sites": [["K", "3a", 0, 0, 0], ["K", "9e", 0.5, 0, 0], ["Ac", "9d", 0.5, 0, 0.5], ["Pu", "3b", 0, 0, 0.5], ["O", "6c", 0, 0, 0.2323], ["O", "18h", 0.1592, 0.8408, 0.5638]]}}, "notes_on_the_results": {"notes": ["Through its 6 O, Ac shares edges with 4 Ac and 2 Pu. Through its 6 O, Pu shares edges with 6 Ac. That count leaves out K.", "The magnetic order is undecided, since the lowest states are too close to rank with confidence. The spins lie 7.6 Å or more apart and hardly couple, so they would be paramagnetic at all but the lowest temperatures.", "The gap depends on the order: in r²SCAN+U and on the same k-points, another state, with opposed spins and no net moment, has a gap that is 0.06 eV wider.", "An order of the f orbitals shifts atoms by up to 0.01 Å, which is averaged out in the structure that is given.", "Occupations of the f shells' natural orbitals, out of 1 for each spin, with U = 1 eV on Pu: Pu, majority 0.99 × 4, 0.98, 0.09, 0.06 and minority 0.06, 0.04, 0.03, 0.02 × 3, 0.00. These 5f orbitals are found without spin–orbit coupling, which would mix them, so the real states are combinations of them.", "The electrons with a U may settle in several states, and this is the lowest that a search found in this cell. The orbitals with a U have less symmetry than the starting structure, and the atoms were free to follow.", "Whether the band gap is direct is left open, since the calculated cell is nearly 4 copies of a smaller one, whose bands it folds together."]}, "run_times": {"relaxation_and_ground_state": ["The learned potential PET-OMat, first guess at the structure, which DFT may not use (16 atoms): 10 s on 4 vCPUs (AMD EPYC).", "r²SCAN+U single point, 12 runs (16 atoms, spin-polarised): from 23 s (16 k-points, light settings) to 1.8 min (3×3×3 k-mesh) on 4 vCPUs (Intel Xeon), summing to 11 min.", "r²SCAN+U single point, 3 runs (32 atoms, spin-polarised, light settings): from 19 s (18 k-points) to 73 s (24 k-points) on 16 vCPUs (Intel Xeon), summing to 2.0 min.", "r²SCAN+U search for the lowest filling of the orbitals, 3 runs (16 atoms, 2×2×2 k-mesh, spin-polarised, light settings): 33 s to 3.4 min each on 4 vCPUs (Intel Xeon), summing to 4.7 min.", "r²SCAN+U relaxation, 6 runs (spin-polarised): from 77 s (16 atoms, 3×3×3 k-mesh, 5 steps) to 6.5 min (32 atoms, 64 k-points, 2 steps) on 16 vCPUs (Intel Xeon), summing to 18 min.", "r²SCAN+U single point with band energies, 3 runs (16 atoms, spin-polarised): from 34 s (3×3×3 k-mesh, bands at 12 k-points) to 95 s (128 k-points, bands at 5 k-points) on 16 vCPUs (Intel Xeon), summing to 3.3 min.", "r²SCAN+U+SOC single point with band energies, 2 runs (16 atoms, 3×3×3 k-mesh): 5.5 min (with a search for the band edges over many further k-points) and 7.1 min (bands at 12 k-points) on 16 vCPUs (Intel Xeon).", "Together these used 11 vCPU-hours."]}}